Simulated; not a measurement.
{"formula": "LaAlUO6", "space_group": "P-31c", "property": "spin–orbit splittings at the band edges", "method": {"name": "r²SCAN with spin–orbit coupling", "program": "dft", "known_error": "In our tests on 11 semiconductors with no atom heavier than tellurium, r²SCAN's split-off energies were typically 5% under the measured ones (in Carrier and Wei, arXiv:cond-mat/0403409), while its gaps are usually too narrow, and its spin splittings have had only one test against measurement (Sakano et al., arXiv:1205.3005)."}, "notes": ["The bands, and so the gap, were made self-consistent with spin–orbit coupling, with no atom moved.", "The crystal has an inversion, which with time reversal keeps every level twofold, so no band's spins are split.", "Coordinates of k are in the reciprocal axes of the conventional cell.", "The remaining notes are on the crystal's structure and ground state.", "Where empty 5f levels set the gap, that in r²SCAN can be far narrower than a hybrid functional's, and we haven't tested it against measurement.", "With spin–orbit coupling a gap in r²SCAN is usually too narrow, so it needn't be nearer the real one than the gap without."], "structure": {"cell": {"a": 5.296, "c": 10.363}, "sites": [["La", "2b", 0, 0, 0], ["Al", "2c", "1/3", "2/3", 0.25], ["U", "2d", "2/3", "1/3", 0.25], ["O", "12i", 0.022, 0.3769, 0.1457]], "relaxed_in": "r²SCAN", "starting_structure": "a calculated one from the Alexandria database"}, "values": {"r²SCAN_gap_without_the_coupling_eV": 2.16, "r²SCAN_gap_with_the_coupling_eV": 1.92, "valence_top_at": "near k = (0.67, −0.33, 0.17)", "conduction_bottom_at": "Γ", "valence_spin_splitting_meV": 0, "valence_spin_splitting_coefficient_α_eV_Å": 0, "conduction_spin_splitting_meV": 0, "conduction_spin_splitting_coefficient_α_eV_Å": 0}, "ground_state": {"method": "r²SCAN", "program": "dft", "energy_above_hull_meV_per_atom": 79, "magnetic_order": "none"}, "notes_on_the_results": {"notes": ["Without the coupling, neither edge is a threefold level that lies clear of the other bands, so no split-off energy is given."]}, "run_times": {"this_property": ["r²SCAN+SOC single point with band energies (18 atoms, 48 k-points, with a search for the band edges over many further k-points): 18 s on 16 vCPUs (Intel Xeon)."]}}